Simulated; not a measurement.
{"formula": "PdAuSn2", "space_group": "P-3m1", "property": "electric field gradients and quadrupole couplings", "method": {"name": "r²SCAN", "program": "our DFT code", "known_error": "These runs use's own PAW data, which differ from the ground state's."}, "notes": ["The gradients are for atoms at rest. Vzz is the tensor's principal value of largest size. A coupling is the size of eQVzz/h, for the isotope's tabulated quadrupole moment Q (Stone, IAEA, INDC(NDS)-0833, 2021).", "Spin–orbit coupling is left out, which can move the gradients at and beside Au and Sn. In our tests it moved some heavy elements' by next to nothing, and Bi's in Bi₂Se₃ by over half."], "caution": "Some of these results are doubtful; see the notes after them.", "values": {"sites": {"Pd": {"Vzz_1e21_V_per_m2": -5.91, "asymmetry": 0.0, "isotope": "105Pd", "quadrupole_coupling_size_MHz": 94.4, "highest_NQR_line_MHz": 28.3}, "Au": {"Vzz_1e21_V_per_m2": -18.0, "asymmetry": 0.0, "Vzz_axis": "along c (towards a neighbouring Pd)", "isotope": "197Au", "quadrupole_coupling_size_MHz": 238, "highest_NQR_line_MHz": 119}, "Sn": {"Vzz_1e21_V_per_m2": 3.1, "asymmetry": 0.0}}}, "structure": {"cell": {"a": 4.179, "c": 5.637}, "sites": [["Pd", "1a", 0, 0, 0], ["Au", "1b", 0, 0, 0.5], ["Sn", "2d", "1/3", "2/3", 0.2349]], "relaxed_in": "r²SCAN", "starting_structure": "a calculated one from the Materials Project"}, "ground_state": {"method": "r²SCAN", "program": "our DFT code", "energy_above_hull_meV_per_atom": 0, "magnetic_order": "none"}, "notes_on_the_results": {"notes": ["By Löwdin's projections in our DFT code, Au's d orbitals hold 9.60 electrons, and dxy + dx²−y² − (dxz + dyz)/2 − dz² is 0.00, with z along the axis of Vzz. These counts move charge from anions to cations, so they compare only between sites with like neighbours, and to about 0.03 electron. A positive imbalance makes Vzz more positive, but uneven p orbitals, which aren't counted, often outweigh it.", "The gradient at Pd is what is left of large parts that cancel. In our repeats of gradients over 0.3 × 10²¹ V/m² that passed our other checks, our DFT code's and VASP's sizes differed by over a quarter at 3 of 36 sites of Pd.", "The gradient at Au is less sure than the known error says. Those of linear gold(I) were 11 to 38% too small, and those of square-planar gold(III) up to 1.9 mm/s off, most of all where the measured one is near zero.", "At Pd and Sn, a coarser mesh of k-points may change the gradient by up to a quarter, or by 0.04 × 10²¹ V/m² where it is small."]}, "run_times": {"this_property": ["Our DFT code, r²SCAN single point with electric field gradients (4 atoms, 13,122 k-points): 86 s on 4 vCPUs (Intel Xeon).", "Our DFT code, r²SCAN single point with electric field gradients on a coarser k-mesh as a check (4 atoms, 6,000 k-points): 62 s on 4 vCPUs (Intel Xeon).", "Our DFT code, r²SCAN single point (4 atoms, 2,916 k-points): 26 s on 4 vCPUs (AMD EPYC).", "Together these used 12 vCPU-minutes."]}}